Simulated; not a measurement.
{"what": "the Al 2p and O 1s XPS lines at a defect", "defect": "a vacancy of O", "place": "2.6 Å into the amorphous Al₂O₃ from interface 1, amorphous Al₂O₃ under amorphous SiO₂", "stack": "amorphous Al₂O₃ on amorphous SiO₂", "series": ["XPS lines: the O vacancy in a stack of amorphous Al₂O₃ on amorphous SiO₂, by its depth at interface 1, amorphous Al₂O₃ under amorphous SiO₂"], "model": "The clean cell has 235 atoms and is 11.0 × 11.0 Å in the plane. It repeats 11 Å of amorphous Al₂O₃ and 13 Å of amorphous SiO₂, with no vacuum. The periodic stack has 11 Å of amorphous Al₂O₃ and 13 Å of amorphous SiO₂, with two abrupt interfaces and no hydrogen. Both glasses were melted and quenched together, with walls to keep their cations from mixing, on the learned potential NEP89, and then annealed on the learned potential PET-MAD, while a restraint kept the layers from polarising along the normal. This one was chosen from 8 that r²SCAN relaxed, by their energies, gaps, built-in fields and odd coordinations. r²SCAN aged it by keeping whichever of 140 local disturbances lowered it, and relaxed its atoms and its period at a fixed area. It is one model of many possible local structures.", "method": "XPS binding energies by ΔSCF in VASP 6.6.1, with plane waves to 420 eV and PAW potentials, in the screened hybrid HSE06, the meta-GGA r²SCAN and the GGA PBEsol, each self-consistent. A binding energy is the total energy with one core electron taken from one atom, less the ground state's, with the atoms held. The valence electrons relax about the hole. The hole is spherical and has no spin, and the other core electrons are frozen, so there are no multiplets, spin–orbit splittings, satellites or widths. The structures were relaxed beforehand in our DFT code's HSE06. The runs have the one k-point (¼, ¼, ¼). The electron leaves the cell, and the hole's periodic images are removed by this study's own solution of Komsa and Pasquarello's model, with the layers' calculated optical permittivities. That leaves a lone hole at its nearest interface, with the thick layer on each side going on for ever, and with any layer of under 8.5 Å between them as it is. No layer has free carriers. The defect has the lowest form that a search found near its site, from starts that were built by rule or proposed by learned potentials. It's named as it was built, and its bonds show what it became. Only a few of the added and near atoms have a hole. Most near ones were picked for a bond to an added atom or for the largest change of their potential in our DFT code, so they aren't typical. Each charge has the spin that a search for lower electronic states found in our DFT code, and keeps it with the hole. Of the charges that stayed at the defect, those given are up to three that HSE06 has lowest as the Fermi level crosses the gap of amorphous Al₂O₃, with the one at its top, and the neutral one of a bare O vacancy. None under −4 was tried, and those over +4 only for some impurities and added protons. The defect's own images are removed by that model too, with static permittivities, and its cell is lined up with the clean stack at the far atoms. The PAW files are Al_GW, O and Si_GW. VASP's warning from BRMIX comes once, as a charged cell's run starts from neutral atoms' densities, and is harmless there. Where mixing didn't settle, a run went on by direct minimisation, and any error from FEXCP is that first try's.", "known_errors": "Against measurements, this study's HSE06 values (r²SCAN's at metals) were off on average by 0.32 eV (28.4%) in 55 shifts of atoms at interfaces or defects (with the right sign in 50 of the 51 of 0.3 eV or more), 0.33 eV (12.1%) in 16 shifts between layers (with the right sign in 16 of the 16 of 0.3 eV or more) and 0.42 eV (42% of a typical shift of 1 eV) in 38 lines counted from another element's or from a metal's Fermi level. Our marks are 25% with nine right signs in ten for each of the first two groups, and 0.5 eV for the third. By those, the first misses. Without GeO₂'s values, whose miss led us to change Ge's PAW file, the first group was 0.29 eV (26.6%) off, and the first misses. 49 more measured values have no calculated one. A measured peak's assignment to a bonding is itself often inferred, and some were measured on another shell, as Ga's and Ge's 3d. Of the shifts in the first two groups, O's 12 were 0.50 eV (32.1%) off. As a test of the frozen core, HSE06's shifts between gas molecules were set against all-electron ΔSCF in PySCF: Al 2p was, on average over 2 shifts, 0.15 eV (12%) off; O 1s was, on average over 15 shifts, 0.02 eV (1%) off. In r²SCAN, a cell of twice the area moved six shifts in three clean stacks by up to 0.04 eV (4% of a shift of 1 eV), and a 4 × 4 mesh of k-points by up to 0.01. A shift between two layers includes this model's interface dipole. Its error can only be judged from the band offsets, which have the functional's own error too. Over this study's defects the size checks average 0.02, 0.03 and 0.07 eV at charges 0, ±1 and ±2 (about 9, 3 and 6% of the initial-state changes), though far-reaching forms have none. At ±3 and ±4, where few have one, the correction for the defect's images averages 0.4 eV (25%). No higher charge has one, so those are the least sure. ", "notes": ["An unpaired electron splits the lines of the atoms that it lies on, and the values are of the mean.", "No value is given where a run didn't converge or gave no result. That is so in HSE06 for Al13 in charge +2.", "No value is given where the hole pulls an empty level under the filled ones, and draws electrons into it, which sudden photoemission need not do. That is so in r²SCAN and PBEsol for Al13 in charge +2, and in PBEsol for Al13 in charge +1."], "conventions": "A shift is positive where the binding energy is higher, and counts from a layer's mean line in the clean stack: Al 2p and O 1s from that of the amorphous Al₂O₃. A mean line is that of the layer's regular inner atoms, with their mean initial state and the mean screening of up to three of them. A shift's initial-state part is that of the core's Kohn–Sham level in the ground state, and its final-state part is the rest, which comes from how the hole is screened. Each binding energy is calculated as a difference from the same line in a gas, and put on an absolute scale by the measured Al 2p at 79.33 eV in Al(C₅H₇O₂)₃ (as given in Schaaf, Lawrence Berkeley Laboratory preprint LBL-4176, 1975, on an old scale that is probably about 0.2 eV low) and O 1s at 539.9 eV in H₂O (as given in Huang, J. Chem. Theory Comput., 20, 7990, 2024). A shift uses no measured value. The valence edge of amorphous Al₂O₃ is its bulk's, at the layer's middle in the clean stack, in each functional's own bands, and a crystal's includes spin–orbit coupling. Its distance from this cell's last filled level is our DFT code's, with r²SCAN's for PBEsol. A measurement from the Fermi level is higher by that level's height over the edge. An IAO charge is an atom's charge in our DFT code's intrinsic atomic orbitals, in HSE06, without the hole. Atoms keep their numbers in the clean stack. A depth counts from the plane that divides two layers, which an interface's own atoms can lie on either side of. Interface 1 is amorphous Al₂O₃ under amorphous SiO₂. Interface 2 is amorphous Al₂O₃ over amorphous SiO₂. Added atoms follow the last. A change is an atom's binding energy with the defect, less its own in the clean stack. Places in Å count from the defect's centre, with z across the layers. A size check is what a cell of twice the area, relaxed again, would add to a line's initial-state part, going by the potential at that atom in our DFT code's HSE06. The values don't include it.", "mean_lines_of_the_clean_stack": [{"line": "Al 2p", "layer": "amorphous Al₂O₃", "inner_atoms": 24, "of_which_a_hole_counts_in_the_mean": 3, "shift_eV": "the zero", "Al 2p binding energy from the valence edge of amorphous Al₂O₃, eV": {"HSE06": 72.06, "r²SCAN": 72.88, "PBEsol": 73.17}, "standard_deviation_of_their_initial_state_shifts_in_PBEsol_eV": 0.43, "slope_of_the_layer's_initial_state_shifts_along_z_in_PBEsol_eV_per_nm": -0.09, "part of the line that is screening by the other layers, in the continuum model, eV": 0.03}, {"line": "O 1s", "layer": "amorphous Al₂O₃", "inner_atoms": 36, "of_which_a_hole_counts_in_the_mean": 3, "shift_eV": "the zero", "O 1s binding energy from the valence edge of amorphous Al₂O₃, eV": {"HSE06": 528.57, "r²SCAN": 529.46, "PBEsol": 529.8}, "standard_deviation_of_their_initial_state_shifts_in_PBEsol_eV": 0.51, "slope_of_the_layer's_initial_state_shifts_along_z_in_PBEsol_eV_per_nm": -0.09, "part of the line that is screening by the other layers, in the continuum model, eV": 0.03}, {"line": "O 1s", "layer": "amorphous SiO₂", "inner_atoms": 33, "of_which_a_hole_counts_in_the_mean": 3, "shift_eV": {"HSE06": 0.68, "r²SCAN": 0.68, "PBEsol": 0.68}, "O 1s binding energy from the valence edge of amorphous Al₂O₃, eV": {"HSE06": 529.25, "r²SCAN": 530.14, "PBEsol": 530.48}, "standard_deviation_of_their_initial_state_shifts_in_PBEsol_eV": 0.16, "slope_of_the_layer's_initial_state_shifts_along_z_in_PBEsol_eV_per_nm": -0.02, "part of the line that is screening by the other layers, in the continuum model, eV": -0.04}], "the_same_atoms_in_the_clean_stack": [{"atom": "Al13", "place": "2.0 Å into the amorphous Al₂O₃ from interface 1", "bonds_angstrom": {"O224": 1.748, "O194": 1.751, "O96": 1.755, "O218": 1.79}, "iao_charge": 1.37, "Al 2p shift, eV": {"HSE06": 0.06, "r²SCAN": 0.05, "PBEsol": 0.04}, "parts_of_PBEsol's_shift_eV": {"initial_state": -0.02, "final_state": 0.06}}, {"atom": "O110", "place": "0.5 Å into the amorphous Al₂O₃ from interface 1", "bonds_angstrom": {"Si132": 1.605, "Al6": 1.771}, "bond_angles_degrees": [131], "iao_charge": -0.93, "O 1s shift, eV": {"HSE06": -0.46, "r²SCAN": -0.44, "PBEsol": -0.46}, "parts_of_PBEsol's_shift_eV": {"initial_state": -0.6, "final_state": 0.14}}, {"atom": "O96", "place": "2.9 Å into the amorphous Al₂O₃ from interface 1", "bonds_angstrom": {"Al38": 1.751, "Al13": 1.755, "Al30": 1.84}, "bond_angles_degrees": [99, 115, 138], "iao_charge": -0.89, "O 1s shift, eV": {"HSE06": 0.58, "r²SCAN": 0.58, "PBEsol": 0.55}, "parts_of_PBEsol's_shift_eV": {"initial_state": 0.45, "final_state": 0.1}}], "with_the_defect": [{"charge": "+2", "net_spin_moment_mu_B": 0, "place": "2.6 Å into the amorphous Al₂O₃ from interface 1", "new_bonds_angstrom": {"Al2–O110": 1.85, "Al18–O92": 2.08}, "atoms_with_a_hole": [{"atom": "Al13", "which": "2.0 Å from the defect's centre", "place": "2.0 Å into the amorphous Al₂O₃ from interface 1", "bonds_angstrom": {"O224": 1.692, "O218": 1.696, "O96": 1.709}, "bond_angles_degrees": [98, 118, 122], "iao_charge": 1.48, "size_check_eV": -0.2}, {"atom": "O110", "which": "4.7 Å from the defect's centre", "place": "0.8 Å into the amorphous Al₂O₃ from interface 1", "bonds_angstrom": {"Si132": 1.695, "Al2": 1.848, "Al6": 1.938}, "bond_angles_degrees": [117, 120, 122], "iao_charge": -0.87, "O 1s shift, eV": {"HSE06": 2.39, "r²SCAN": 2.37, "PBEsol": 2.23}, "parts_of_PBEsol's_shift_eV": {"initial_state": 2.19, "final_state": 0.04}, "change_eV": {"HSE06": 2.85, "r²SCAN": 2.81, "PBEsol": 2.68}, "parts_of_PBEsol's_change_eV": {"initial_state": 2.78, "final_state": -0.1}, "size_check_eV": -0.1}, {"atom": "O96", "which": "2.3 Å from the defect's centre", "place": "2.8 Å into the amorphous Al₂O₃ from interface 1", "bonds_angstrom": {"Al13": 1.709, "Al30": 1.831, "Al38": 1.84}, "bond_angles_degrees": [107, 122, 129], "iao_charge": -0.87, "O 1s shift, eV": {"HSE06": 2.96, "r²SCAN": 2.9, "PBEsol": 2.66}, "parts_of_PBEsol's_shift_eV": {"initial_state": 2.74, "final_state": -0.08}, "change_eV": {"HSE06": 2.38, "r²SCAN": 2.32, "PBEsol": 2.11}, "parts_of_PBEsol's_change_eV": {"initial_state": 2.29, "final_state": -0.18}, "size_check_eV": -0.14}], "near_atoms_angstrom": {"O177": [1.14, -0.18, -1.49], "Al13": [-1.19, 1.48, 0.68], "O96": [0.04, 2.26, -0.21], "Al30": [1.34, 1.53, -1.27], "O224": [-0.93, 0.93, 2.26], "O62": [-1.41, -2.35, 0.28], "Al2": [0.14, -2.67, 1.1], "O54": [1.05, -1.68, 2.19], "Al19": [2.0, -1.69, -1.41], "O72": [-0.76, 0.7, -2.83], "O112": [1.29, -2.82, -0.22], "O57": [1.56, 1.54, 2.3], "O60": [2.87, 1.39, -0.34], "O71": [-2.65, -1.06, -1.65], "Al18": [0.42, -0.57, -3.3], "Al34": [-1.68, -2.52, -1.53], "O106": [-0.5, -2.09, -2.69], "O110": [-0.31, -4.31, 1.82]}, "PBEsol's initial-state changes of the near atoms' lines, with no hole, eV": {"O177 1s": 1.6, "Al13 2p": 2.51, "O96 1s": 2.29, "Al30 2p": 1.17, "O224 1s": 1.63, "O62 1s": 1.18, "Al2 2p": 1.46, "O54 1s": 1.23, "Al19 2p": 1.25, "O72 1s": 0.66, "O112 1s": 1.13, "O57 1s": 1.18, "O60 1s": 1.25, "O71 1s": 0.97, "Al18 2p": 0.94, "Al34 2p": 0.78, "O106 1s": 0.65}}, {"charge": "+1", "net_spin_moment_mu_B": 1, "hirshfeld_spins_in_dft's_HSE06": {"Al13": 0.56}, "place": "2.6 Å into the amorphous Al₂O₃ from interface 1", "new_bonds_angstrom": {"Al2–O110": 1.85, "Al18–O92": 2.14}, "atoms_with_a_hole": [{"atom": "Al13", "which": "1.8 Å from the defect's centre", "place": "2.2 Å into the amorphous Al₂O₃ from interface 1", "bonds_angstrom": {"O224": 1.796, "O96": 1.801, "O218": 1.801}, "bond_angles_degrees": [86, 105, 108], "iao_charge": 0.97, "Al 2p shift, eV": {"HSE06": 0.2, "r²SCAN": 0.15}, "change_eV": {"HSE06": 0.14, "r²SCAN": 0.1}, "size_check_eV": -0.12}, {"atom": "O110", "which": "4.7 Å from the defect's centre", "place": "0.8 Å into the amorphous Al₂O₃ from interface 1", "bonds_angstrom": {"Si132": 1.689, "Al2": 1.852, "Al6": 1.944}, "bond_angles_degrees": [118, 120, 121], "iao_charge": -0.87, "O 1s shift, eV": {"HSE06": 1.84, "r²SCAN": 1.82, "PBEsol": 1.7}, "parts_of_PBEsol's_shift_eV": {"initial_state": 1.67, "final_state": 0.03}, "change_eV": {"HSE06": 2.29, "r²SCAN": 2.26, "PBEsol": 2.16}, "parts_of_PBEsol's_change_eV": {"initial_state": 2.27, "final_state": -0.11}, "size_check_eV": 0.0}, {"atom": "O96", "which": "2.3 Å from the defect's centre", "place": "2.8 Å into the amorphous Al₂O₃ from interface 1", "bonds_angstrom": {"Al38": 1.785, "Al30": 1.792, "Al13": 1.801}, "bond_angles_degrees": [116, 118, 125], "iao_charge": -0.89, "O 1s shift, eV": {"HSE06": 1.32, "r²SCAN": 1.32, "PBEsol": 1.25}, "parts_of_PBEsol's_shift_eV": {"initial_state": 1.37, "final_state": -0.12}, "change_eV": {"HSE06": 0.74, "r²SCAN": 0.74, "PBEsol": 0.7}, "parts_of_PBEsol's_change_eV": {"initial_state": 0.92, "final_state": -0.22}, "size_check_eV": -0.14}], "near_atoms_angstrom": {"Al13": [-1.22, 1.21, 0.48], "O177": [1.22, -0.17, -1.57], "O96": [0.08, 2.27, -0.17], "Al30": [1.33, 1.53, -1.22], "O224": [-0.96, 1.0, 2.24], "O62": [-1.44, -2.43, 0.25], "Al2": [0.13, -2.65, 1.08], "O54": [1.05, -1.67, 2.18], "Al19": [2.02, -1.7, -1.43], "O72": [-0.76, 0.67, -2.86], "O112": [1.29, -2.82, -0.23], "O60": [2.88, 1.39, -0.32], "O57": [1.58, 1.57, 2.33], "Al18": [0.44, -0.57, -3.29], "O71": [-2.67, -1.15, -1.75], "O106": [-0.44, -2.1, -2.66], "Al34": [-1.67, -2.56, -1.56], "O110": [-0.31, -4.28, 1.84]}, "PBEsol's initial-state changes of the near atoms' lines, with no hole, eV": {"Al13 2p": 0.5, "O177 1s": 1.0, "O96 1s": 0.92, "Al30 2p": 0.48, "O224 1s": 0.42, "O62 1s": 0.68, "Al2 2p": 1.02, "O54 1s": 0.73, "Al19 2p": 0.8, "O72 1s": 0.1, "O112 1s": 0.68, "O60 1s": 0.72, "O57 1s": 0.48, "Al18 2p": 0.45, "O71 1s": 0.36, "O106 1s": 0.19, "Al34 2p": 0.25}}, {"charge": "0", "net_spin_moment_mu_B": 0, "place": "2.6 Å into the amorphous Al₂O₃ from interface 1", "new_bonds_angstrom": {"Al2–Al13": 2.73, "Al18–O92": 2.23}, "atoms_with_a_hole": [{"atom": "Al13", "which": "1.5 Å from the defect's centre", "place": "2.1 Å into the amorphous Al₂O₃ from interface 1", "bonds_angstrom": {"O224": 1.791, "O96": 1.82, "O218": 1.889, "Al2": 2.727}, "iao_charge": 0.89, "Al 2p shift, eV": {"HSE06": -0.92, "r²SCAN": -0.97, "PBEsol": -0.81}, "parts_of_PBEsol's_shift_eV": {"initial_state": -0.29, "final_state": -0.52}, "change_eV": {"HSE06": -0.97, "r²SCAN": -1.02, "PBEsol": -0.85}, "parts_of_PBEsol's_change_eV": {"initial_state": -0.27, "final_state": -0.58}, "size_check_eV": -0.01}, {"atom": "O110", "which": "5.1 Å from the defect's centre", "place": "0.5 Å into the amorphous Al₂O₃ from interface 1", "bonds_angstrom": {"Si132": 1.603, "Al6": 1.762}, "bond_angles_degrees": [131], "iao_charge": -0.93, "O 1s shift, eV": {"HSE06": -0.53, "r²SCAN": -0.51, "PBEsol": -0.52}, "parts_of_PBEsol's_shift_eV": {"initial_state": -0.67, "final_state": 0.15}, "change_eV": {"HSE06": -0.07, "r²SCAN": -0.07, "PBEsol": -0.07}, "parts_of_PBEsol's_change_eV": {"initial_state": -0.08, "final_state": 0.01}, "size_check_eV": -0.04}, {"atom": "O96", "which": "2.2 Å from the defect's centre", "place": "2.8 Å into the amorphous Al₂O₃ from interface 1", "bonds_angstrom": {"Al30": 1.772, "Al38": 1.79, "Al13": 1.82}, "bond_angles_degrees": [113, 120, 125], "iao_charge": -0.89, "O 1s shift, eV": {"HSE06": 0.6, "r²SCAN": 0.61, "PBEsol": 0.57}, "parts_of_PBEsol's_shift_eV": {"initial_state": 0.68, "final_state": -0.11}, "change_eV": {"HSE06": 0.02, "r²SCAN": 0.03, "PBEsol": 0.02}, "parts_of_PBEsol's_change_eV": {"initial_state": 0.24, "final_state": -0.22}, "size_check_eV": 0.01}], "near_atoms_angstrom": {"Al13": [-0.93, 0.97, 0.58], "Al2": [0.12, -1.55, 0.61], "O96": [0.16, 2.21, -0.16], "O177": [1.39, -0.13, -1.76], "Al30": [1.38, 1.52, -1.24], "O224": [-0.91, 1.05, 2.37], "O54": [1.04, -1.55, 2.12], "O62": [-1.43, -2.51, 0.19], "O112": [1.32, -2.57, -0.33], "O72": [-0.76, 0.69, -2.82], "Al19": [2.17, -1.67, -1.6], "O60": [2.9, 1.39, -0.3], "O218": [-2.45, 2.07, 0.77], "O57": [1.64, 1.52, 2.44], "O71": [-2.64, -1.14, -1.76], "O106": [-0.42, -2.05, -2.68], "Al18": [0.43, -0.53, -3.33], "O110": [-0.42, -4.55, 2.14]}, "PBEsol's initial-state changes of the near atoms' lines, with no hole, eV": {"Al13 2p": -0.27, "Al2 2p": -0.13, "O96 1s": 0.24, "O177 1s": 0.49, "Al30 2p": -0.08, "O224 1s": -0.3, "O54 1s": -0.22, "O62 1s": -0.26, "O112 1s": -0.13, "O72 1s": -0.23, "Al19 2p": 0.17, "O60 1s": 0.3, "O218 1s": -0.36, "O57 1s": -0.09, "O71 1s": -0.11, "O106 1s": -0.18, "Al18 2p": 0.07}}], "agreement_of_the_functionals_on_the_changes": {"margin": 0.1, "all methods": {"on_each_atom's_sign": {"agree": 5, "disagree": 0, "too_close_to_tell": 3}, "on_each_pair's_order": {"agree": 25, "disagree": 0, "too_close_to_tell": 3}}, "r²SCAN against HSE06": {"on_each_atom's_sign": {"agree": 5, "disagree": 0, "too_close_to_tell": 3}, "on_each_pair's_order": {"agree": 25, "disagree": 0, "too_close_to_tell": 3}, "mean_difference": -0.0263, "mean_absolute_difference_as_percent_of_the_mean_size": 2.4, "mean_absolute_difference_in_changes_between_atoms_as_percent_of_their_mean_size": 1.9}, "PBEsol against HSE06": {"on_each_atom's_sign": {"agree": 5, "disagree": 0, "too_close_to_tell": 2}, "on_each_pair's_order": {"agree": 19, "disagree": 0, "too_close_to_tell": 2}, "mean_difference": -0.07, "mean_absolute_difference_as_percent_of_the_mean_size": 7.8, "mean_absolute_difference_in_changes_between_atoms_as_percent_of_their_mean_size": 8.8}}, "median minutes for one hole on 32 CPUs, with each functional starting from the last one's orbitals": {"PBEsol": 2.9, "r²SCAN": 3.2, "HSE06": 13.4}, "run_times": ["single points of the ground state in VASP, in PBEsol, then r²SCAN, then HSE06, 4 runs (234 to 235 atoms): 1,785 to 2,532 s each on 32 vCPUs (AMD EPYC, Intel Xeon).", "single points with a core hole in VASP, in PBEsol, then r²SCAN, then HSE06, 21 runs (234 to 235 atoms): 790 to 3,602 s each on 32 vCPUs (AMD EPYC, Intel Xeon).", "single points with a core hole in VASP, in PBEsol, then r²SCAN, 2 runs (234 atoms): 993 to 1,404 s each on 32 vCPUs (AMD EPYC)."]}